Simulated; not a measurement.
{"series": "HfO2 with 1 Be on cation sites and 1 anion vacancy, in a cell of 32 formula units, as a (001) film", "what_changes": "the strain", "about": "These values are gathered from the members' own records, and the series may have further members that aren't given here. A pair of members is compared in the methods that have both. The methods disagree on it if two put it in opposite orders, each by more than any stated margin, and it's otherwise too close to tell if one is within that margin. Signs are counted likewise. A percentage is null where the mean size is within the margin. Agreement between methods doesn't show that they're right.", "quantities": [{"quantity": "the monoclinic (P2₁/c) phase's energy over that of the polar phase in the film's named orientation, in meV per formula unit"}, {"quantity": "the tetragonal (P4₂/nmc) phase's energy over that of the polar phase in the film's named orientation, in meV per formula unit"}, {"quantity": "the best-oriented polar phase's energy over that of the polar phase in the film's named orientation, in meV per formula unit"}, {"quantity": "the polar phase's gap, in eV", "methods_and_checks": ["DFT, from structures that the learned potential PET-MAD proposed. Each semilocal functional has its own relaxations, and any other method is a single point on those of r²SCAN+rVV10. A film is a bulk cell, strained from its own composition's stress-free polar phase. The gap counts a defect's level. The nearest checks against measurements follow. The HSE06 gap, against a film of Hf0.5Zr0.5O2: 6% too high on 1 value (mark 10%). This met our marks."], "agreement": {"margin": 0.03, "all methods": {"on_each_pair's_order": {"agree": 2, "disagree": 0, "too_close_to_tell": 1}}, "r²SCAN against r²SCAN+rVV10": {"on_each_pair's_order": {"agree": 2, "disagree": 0, "too_close_to_tell": 1}, "mean_difference": 0.103, "mean_absolute_difference_as_percent_of_the_mean_size": 2.5}, "PBEsol against r²SCAN+rVV10": {"on_each_pair's_order": {"agree": 2, "disagree": 0, "too_close_to_tell": 1}, "mean_difference": -0.43, "mean_absolute_difference_as_percent_of_the_mean_size": 10.2}, "HSE06 against r²SCAN+rVV10": {"on_each_pair's_order": {"agree": 2, "disagree": 0, "too_close_to_tell": 1}, "mean_difference": 1.19, "mean_absolute_difference_as_percent_of_the_mean_size": 28.3}}}, {"quantity": "the barrier to uniform reversal by the tetragonal structure, in meV per formula unit"}, {"quantity": "the barrier to uniform reversal across the cation planes, in meV per formula unit"}, {"quantity": "the barrier on the lowest free path found, in meV per formula unit"}, {"quantity": "the polarisation that reverses by the tetragonal structure, in μC/cm²", "methods_and_checks": ["DFT, from structures that the learned potential PET-MAD proposed. Each semilocal functional has its own relaxations, and any other method is a single point on those of r²SCAN+rVV10. A film is a bulk cell, strained from its own composition's stress-free polar phase. The nearest checks against measurements follow, for r²SCAN+rVV10. The polarisation by the tetragonal route, against spontaneous ones inferred from Y-doped HfO2 films: 12% off on 3 values (mark 20%). This met our marks. That polarisation, against √3 times the remanent one of (111) HfO2 films with Ce, Y or Zr: 2.1 times as large on 5 values (mark 20%); the changes are 46% off; 2 of 2 go the right way. This missed our marks. A remanent value counts only the part of a film that is polar and switches."], "agreement": {"margin": 0.3, "all methods": {"on_each_pair's_order": {"agree": 3, "disagree": 0}}, "r²SCAN against r²SCAN+rVV10": {"on_each_pair's_order": {"agree": 3, "disagree": 0}, "mean_difference": -2.3, "mean_absolute_difference_as_percent_of_the_mean_size": 4.6}, "PBEsol against r²SCAN+rVV10": {"on_each_pair's_order": {"agree": 3, "disagree": 0}, "mean_difference": 0.233, "mean_absolute_difference_as_percent_of_the_mean_size": 0.5}}}, {"quantity": "the polarisation that reverses across the cation planes, in μC/cm²", "methods_and_checks": ["DFT, from structures that the learned potential PET-MAD proposed. Each semilocal functional has its own relaxations, and any other method is a single point on those of r²SCAN+rVV10. A film is a bulk cell, strained from its own composition's stress-free polar phase. The nearest checks against measurements follow, for r²SCAN+rVV10. The polarisation by the tetragonal route, against spontaneous ones inferred from Y-doped HfO2 films: 12% off on 3 values (mark 20%). This met our marks. That polarisation, against √3 times the remanent one of (111) HfO2 films with Ce, Y or Zr: 2.1 times as large on 5 values (mark 20%); the changes are 46% off; 2 of 2 go the right way. This missed our marks. A remanent value counts only the part of a film that is polar and switches."], "agreement": {"margin": 0.3, "all methods": {"on_each_pair's_order": {"agree": 2, "disagree": 0, "too_close_to_tell": 1}}, "r²SCAN against r²SCAN+rVV10": {"on_each_pair's_order": {"agree": 3, "disagree": 0}, "mean_difference": 1.77, "mean_absolute_difference_as_percent_of_the_mean_size": 2.5}, "PBEsol against r²SCAN+rVV10": {"on_each_pair's_order": {"agree": 3, "disagree": 0}, "mean_difference": 0.167, "mean_absolute_difference_as_percent_of_the_mean_size": 0.4}}}]}